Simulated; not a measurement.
{"formula": "NaAcTe2O8", "space_group": "I-4", "property": "band gap", "method": {"name": "HSE06, without phonons or spin–orbit coupling, but for the values that name the coupling", "program": "dft", "known_error": "In our tests on crystals other than halides to which it gave 4 to 6 eV, HSE06 missed 14 measured band gaps by 0.4 eV on average, nearly always too narrow, and 28 edges of absorption by as much, either way."}, "notes": ["The change that spin–orbit coupling makes to the gap is from HSE06 made self-consistent with it."], "structure": {"cell": {"a": 5.488, "c": 11.826}, "sites": [["Na", "2a", 0, 0, 0], ["Ac", "2c", 0, 0.5, 0.25], ["Te", "2b", 0, 0, 0.5], ["Te", "2d", 0, 0.5, 0.75], ["O", "8g", 0.1525, 0.2329, 0.4156], ["O", "8g", 0.1499, 0.7382, 0.8323]], "relaxed_in": "r²SCAN", "starting_structure": "a calculated one from the Alexandria database"}, "values": {"band_gap_eV": 4.29, "gap_type": "direct", "valence_top_at": "Γ", "conduction_bottom_at": "Γ", "least_direct_gap_eV": 4.29, "band_gap_with_spin_orbit_eV": 4.25, "least_direct_gap_with_spin_orbit_eV": 4.25}, "ground_state": {"method": "r²SCAN", "program": "dft", "energy_above_hull_meV_per_atom": 66, "band_gap_eV": 3.1, "band_gap_with_spin_orbit_eV": 3.07, "magnetic_order": "none"}, "run_times": {"this_property": ["HSE06 single point with band energies, 2 runs (12 atoms): 15 s (3×3×3 k-mesh, bands at 1 k-point) and 41 s (32 k-points, bands at 2 k-points) on 16 vCPUs (Intel Xeon).", "HSE06+SOC single point with band energies (12 atoms, 3×3×3 k-mesh, bands at 1 k-point): 2.7 min on 32 vCPUs (Intel Xeon).", "Together these used 1.7 vCPU-hours."]}}